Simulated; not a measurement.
{"material": "monolayer MoTe₂ on Cr(100)", "family": "contacts to monolayer semiconductors", "design": {"channel": "MoTe2", "contact": "Cr", "face": "(100)"}, "system": "monolayer MoTe₂ on Cr(100)", "channel": "MoTe₂", "contact": "Cr", "contact_structure": "bcc", "contact_face": "(100)", "method": "One unstrained sheet on a slab of the contact, relaxed in r²SCAN+rVV10 by our DFT code, with 0.1 eV of Gaussian smearing, from a structure that the learned potential PET-MAD had chosen and relaxed. The free sheet's HSE06 band edges, with spin–orbit shifts from r²SCAN in VASP, are placed by the electrostatic potential at the sheet's innermost atoms. The values are the cells' weighted mean.", "check_against_measurements": {"summary": "Against published spectra of 18 monolayers on clean conductors (such as those of Bruix et al.), hole barriers were 0.20 eV off (root mean square, and 0.64 at worst), and the change from one channel to another 0.13 eV off, while three monolayer transistors' electron barriers (Xing et al. and Liu et al.) were 0.16 to 0.63 eV under the calculated ones. The change from one contact to another is much less sure: in those spectra it was 0.23 eV off, no better than predicting no change (0.20), and in devices, mostly of thicker flakes that were calculated as one sheet, it was 0.34 eV off against 0.42, a gain that rests on one laboratory's series, with only 5 of 14 large calculated changes measured at half their size or more. One more measured contact gave no result, as its relaxation didn't settle. A later comparison, with one spectrum each of MoSSe, WSSe, PtTe₂, phosphorene, arsenene and PbI₂ (such as that of Sakano et al.), was worse: their hole barriers were 0.38 eV off (0.73 for phosphorene), and a change of channel 0.41 eV, against 0.73 for predicting none. Beyond those, only the dichalcogenides of Mo and W, PtSe₂, InSe and GaSe were compared. The other properties, the metallic compounds and most of the other contacts weren't.", "properties": {"electron barrier": {"bar": "missed, with an error of 0.23 eV in a change of contact in spectra, against 0.20 for predicting no change, though it met the bar in devices and, over all the spectra, for a change of channel", "least_change_taken_as_resolved": "0.45 eV"}, "hole barrier": {"bar": "missed, with an error of 0.23 eV in a change of contact in spectra, against 0.20 for predicting no change, though it met the bar in devices and, over all the spectra, for a change of channel", "least_change_taken_as_resolved": "0.45 eV"}}, "failed": {"a barrier's change between two contacts, against spectra": "an error in a change of 0.23 eV, against a bar of 0.40 and 0.20 for predicting no change, though it beat that against devices"}}, "limits": "This is an ideal, clean and static contact to an undoped sheet, unlike a metal that is evaporated straight onto one. The free sheet's edges are moved rigidly, which leaves out the contact's screening of the gap and the mixing of their states. Barriers read from transistors can be far lower. Only pure Fe, Co and Ni have spin, and no charge density wave is looked for, though a contact's free top layer can relax into one. The sheet can shift one thin slab's work function by up to about 0.3 eV.", "caution": "Some of these results are doubtful; see the notes after them.", "definitions": "The electron barrier is the sheet's conduction edge less the Fermi level, and the hole barrier the Fermi level less its valence edge. The spacing is between the two facing planes of atoms. The work of separation parts the two without letting either relax.", "free_sheet": {"structure": "2H", "lattice_A": [3.539, 3.539], "ionisation_energy_eV": 5.079, "electron_affinity_eV": 3.703}, "values": {"electron_barrier_eV": 0.68, "hole_barrier_eV": 0.696, "work_function_of_slab_underside_eV": 4.138, "vacuum_level_change_on_adding_sheet_eV": 0.156, "rigid_work_of_separation_J_per_m2": 1.903, "spacing_between_outer_planes_A": 2.361}, "cells": [{"contact_thickness": "6 planes", "contact_strains": [0.0299, -0.0089], "area_A2": 162.68, "weight": 0.5, "values": {"electron_barrier_eV": 0.683, "hole_barrier_eV": 0.693, "work_function_of_slab_underside_eV": 4.12, "vacuum_level_change_on_adding_sheet_eV": 0.177, "rigid_work_of_separation_J_per_m2": 1.923, "spacing_between_outer_planes_A": 2.355}, "largest_force_eV_per_A": 0.039, "structure_from_learned_potential": {"cell_A": [[-3.539, 12.259, 0.0], [-12.386, -3.065, 0.0], [0.0, 0.0, 26.895]], "symbols": ["Mo", "Te", "Te", "Mo", "Te", "Te", "Mo", "Te", "Te", "Mo", "Te", "Te", "Mo", "Te", "Te", "Mo", "Te", "Te", "Mo", "Te", "Te", "Mo", "Te", "Te", "Mo", "Te", "Te", "Mo", "Te", "Te", "Mo", "Te", "Te", "Mo", "Te", "Te", "Mo", "Te", "Te", "Mo", "Te", "Te", "Mo", "Te", "Te", "Cr", "Cr", "Cr", "Cr", "Cr", "Cr", "Cr", "Cr", "Cr", "Cr", "Cr", "Cr", "Cr", "Cr", "Cr", "Cr", "Cr", "Cr", "Cr", "Cr", "Cr", "Cr", "Cr", "Cr", "Cr", "Cr", "Cr", "Cr", "Cr", "Cr", "Cr", "Cr", "Cr", "Cr", "Cr", "Cr", "Cr", "Cr", "Cr", "Cr", "Cr", "Cr", "Cr", "Cr", "Cr", "Cr", "Cr", "Cr", "Cr", "Cr", "Cr", "Cr", "Cr", "Cr", "Cr", "Cr", "Cr", "Cr", "Cr", "Cr", "Cr", "Cr", "Cr", "Cr", "Cr", "Cr", "Cr", "Cr", "Cr", "Cr", "Cr", "Cr", "Cr", "Cr", "Cr", "Cr", "Cr", "Cr", "Cr", "Cr", "Cr", "Cr", "Cr", "Cr", "Cr", "Cr", "Cr", "Cr", "Cr", "Cr", "Cr", "Cr", "Cr", "Cr", "Cr", "Cr", "Cr", "Cr", "Cr", "Cr", "Cr", "Cr", "Cr", "Cr", "Cr", "Cr", "Cr", "Cr", "Cr", "Cr", "Cr", "Cr", "Cr", "Cr", "Cr", "Cr", "Cr", "Cr", "Cr", "Cr"], "positions_A": [[-11.28, 0.479, 17.965], [-11.269, 2.503, 19.745], [-11.356, 2.515, 16.088], [-13.072, 3.526, 18.002], [-13.053, 5.55, 19.815], [-13.019, 5.613, 16.19], [-14.832, 6.592, 18.049], [-14.861, 8.658, 19.795], [-14.775, 8.608, 16.141], [-7.785, 0.547, 17.902], [-7.756, 2.5, 19.725], [-7.841, 2.56, 15.738], [-9.508, 3.49, 17.945], [-9.526, 5.498, 19.806], [-9.451, 5.614, 16.209], [-11.28, 6.614, 18.062], [-11.308, 8.64, 19.86], [-11.26, 8.613, 16.225], [-13.055, 9.632, 18.024], [-13.034, 11.739, 19.734], [-13.087, 11.668, 16.15], [-4.197, 0.52, 17.9], [-4.251, 2.486, 19.729], [-4.185, 2.5, 15.758], [-6.003, 3.429, 17.93], [-5.965, 5.468, 19.786], [-5.981, 5.587, 16.282], [-7.754, 6.617, 18.104], [-7.752, 8.648, 19.895], [-7.742, 8.616, 16.28], [-9.522, 9.6, 18.061], [-9.533, 11.769, 19.684], [-9.535, 11.652, 16.176], [-0.686, 0.451, 17.963], [-0.698, 2.52, 19.721], [-0.735, 2.539, 16.14], [-2.518, 3.54, 17.975], [-2.412, 5.533, 19.811], [-2.524, 5.593, 16.184], [-4.181, 6.612, 18.087], [-4.199, 8.651, 19.87], [-4.215, 8.634, 16.26], [-5.987, 9.641, 18.071], [-6.02, 11.757, 19.748], [-5.951, 11.639, 16.128], [-5.676, 10.489, 13.778], [-3.77, 8.312, 13.737], [-1.826, 6.128, 13.729], [-7.781, 8.589, 13.711], [-5.887, 6.367, 13.764], [-3.87, 4.325, 13.822], [-1.992, 2.158, 13.815], [0.05, 0.018, 13.786], [-11.806, 8.868, 13.721], [-9.905, 6.688, 13.785], [-8.06, 4.568, 13.862], [-6.018, 2.467, 13.787], [-4.056, 0.396, 14.016], [-13.977, 7.067, 13.877], [-12.12, 4.906, 13.785], [-10.049, 2.735, 13.806], [-8.136, 0.613, 13.907], [-6.152, -1.477, 13.742], [-12.21, 0.927, 13.851], [-10.218, -1.216, 13.727], [-3.624, 10.271, 12.568], [-14.065, 5.061, 12.55], [-12.125, 2.907, 12.545], [-5.745, 8.422, 12.547], [-3.804, 6.286, 12.544], [-1.848, 4.127, 12.569], [-12.291, -1.073, 12.55], [-13.892, 9.028, 12.539], [-9.826, 8.729, 12.542], [-7.88, 6.579, 12.562], [-5.929, 4.449, 12.562], [-3.98, 2.291, 12.532], [-2.039, 0.154, 12.56], [-11.947, 6.881, 12.569], [-10.001, 4.745, 12.554], [-8.052, 2.6, 12.517], [-6.106, 0.458, 12.569], [-7.691, 10.578, 12.57], [-10.168, 0.765, 12.575], [-8.224, -1.385, 12.551], [-13.978, 7.049, 11.021], [-12.032, 4.904, 11.021], [-10.086, 2.758, 11.021], [-3.716, 8.275, 11.021], [-1.769, 6.129, 11.021], [-12.209, 0.919, 11.021], [-10.262, -1.226, 11.021], [-11.855, 8.888, 11.021], [-7.785, 8.581, 11.021], [-5.839, 6.436, 11.021], [-3.893, 4.291, 11.021], [-1.946, 2.145, 11.021], [0.0, 0.0, 11.021], [-9.909, 6.742, 11.021], [-7.962, 4.597, 11.021], [-6.016, 2.452, 11.021], [-4.07, 0.306, 11.021], [-5.662, 10.42, 11.021], [-8.139, 0.613, 11.021], [-6.193, -1.532, 11.021], [-11.943, 6.896, 9.712], [-9.997, 4.75, 9.712], [-8.051, 2.605, 9.712], [-14.067, 5.057, 9.712], [-12.12, 2.911, 9.712], [-10.174, 0.766, 9.712], [-8.228, -1.379, 9.712], [-9.82, 8.734, 9.712], [-5.75, 8.428, 9.712], [-3.804, 6.283, 9.712], [-1.858, 4.137, 9.712], [-12.297, -1.073, 9.712], [-13.89, 9.041, 9.712], [-7.874, 6.589, 9.712], [-5.928, 4.444, 9.712], [-3.981, 2.298, 9.712], [-2.035, 0.153, 9.712], [-3.627, 10.267, 9.712], [-6.104, 0.46, 9.712], [-7.697, 10.573, 9.712], [-9.909, 6.742, 8.144], [-7.962, 4.597, 8.144], [-6.016, 2.452, 8.144], [-12.032, 4.904, 8.144], [-10.086, 2.758, 8.144], [-8.139, 0.613, 8.144], [-6.193, -1.532, 8.144], [-7.785, 8.581, 8.144], [-3.716, 8.275, 8.144], [-1.769, 6.129, 8.144], [-12.209, 0.919, 8.144], [-10.262, -1.226, 8.144], [-11.855, 8.888, 8.144], [-5.839, 6.436, 8.144], [-3.893, 4.291, 8.144], [-1.946, 2.145, 8.144], [0.0, 0.0, 8.144], [-13.978, 7.049, 8.144], [-4.07, 0.306, 8.144], [-5.662, 10.42, 8.144], [-7.874, 6.589, 7.0], [-5.928, 4.444, 7.0], [-3.981, 2.298, 7.0], [-9.997, 4.75, 7.0], [-8.051, 2.605, 7.0], [-6.104, 0.46, 7.0], [-7.697, 10.573, 7.0], [-5.75, 8.428, 7.0], [-14.067, 5.057, 7.0], [-12.12, 2.911, 7.0], [-10.174, 0.766, 7.0], [-8.228, -1.379, 7.0], [-9.82, 8.734, 7.0], [-3.804, 6.283, 7.0], [-1.858, 4.137, 7.0], [-12.297, -1.073, 7.0], [-13.89, 9.041, 7.0], [-11.943, 6.896, 7.0], [-2.035, 0.153, 7.0], [-3.627, 10.267, 7.0]]}, "structure_after_dft": {"cell_A": [[-3.539, 12.259, 0.0], [-12.386, -3.065, 0.0], [0.0, 0.0, 26.895]], "symbols": ["Mo", "Te", "Te", "Mo", "Te", "Te", "Mo", "Te", "Te", "Mo", "Te", "Te", "Mo", "Te", "Te", "Mo", "Te", "Te", "Mo", "Te", "Te", "Mo", "Te", "Te", "Mo", "Te", "Te", "Mo", "Te", "Te", "Mo", "Te", "Te", "Mo", "Te", "Te", "Mo", "Te", "Te", "Mo", "Te", "Te", "Mo", "Te", "Te", "Cr", "Cr", "Cr", "Cr", "Cr", "Cr", "Cr", "Cr", "Cr", "Cr", "Cr", "Cr", "Cr", "Cr", "Cr", "Cr", "Cr", "Cr", "Cr", "Cr", "Cr", "Cr", "Cr", "Cr", "Cr", "Cr", "Cr", "Cr", "Cr", "Cr", "Cr", "Cr", "Cr", "Cr", "Cr", "Cr", "Cr", "Cr", "Cr", "Cr", "Cr", "Cr", "Cr", "Cr", "Cr", "Cr", "Cr", "Cr", "Cr", "Cr", "Cr", "Cr", "Cr", "Cr", "Cr", "Cr", "Cr", "Cr", "Cr", "Cr", "Cr", "Cr", "Cr", "Cr", "Cr", "Cr", "Cr", "Cr", "Cr", "Cr", "Cr", "Cr", "Cr", "Cr", "Cr", "Cr", "Cr", "Cr", "Cr", "Cr", "Cr", "Cr", "Cr", "Cr", "Cr", "Cr", "Cr", "Cr", "Cr", "Cr", "Cr", "Cr", "Cr", "Cr", "Cr", "Cr", "Cr", "Cr", "Cr", "Cr", "Cr", "Cr", "Cr", "Cr", "Cr", "Cr", "Cr", "Cr", "Cr", "Cr", "Cr", "Cr", "Cr", "Cr", "Cr", "Cr", "Cr", "Cr", "Cr", "Cr"], "positions_A": [[-11.354, 0.608, 17.968], [-11.244, 2.603, 19.798], [-11.322, 2.642, 16.176], [-13.043, 3.625, 18.058], [-13.082, 5.69, 19.839], [-13.023, 5.707, 16.273], [-14.894, 6.716, 18.055], [-14.887, 8.759, 19.843], [-14.821, 8.716, 16.146], [-7.615, 0.66, 17.897], [-7.746, 2.598, 19.736], [-7.917, 2.733, 15.651], [-9.508, 3.643, 17.974], [-9.527, 5.634, 19.857], [-9.523, 5.737, 16.236], [-11.283, 6.723, 18.094], [-11.286, 8.813, 19.807], [-11.301, 8.731, 16.265], [-13.137, 9.696, 18.018], [-13.012, 11.859, 19.664], [-13.094, 11.786, 16.228], [-4.391, 0.636, 17.889], [-4.235, 2.574, 19.734], [-4.083, 2.63, 15.679], [-5.991, 3.341, 17.867], [-5.975, 5.498, 19.693], [-5.974, 5.633, 16.332], [-7.813, 6.716, 18.087], [-7.77, 8.772, 19.844], [-7.736, 8.677, 16.247], [-9.484, 9.823, 17.981], [-9.537, 11.854, 19.751], [-9.55, 11.813, 15.984], [-0.615, 0.624, 17.963], [-0.68, 2.611, 19.792], [-0.727, 2.646, 16.134], [-2.441, 3.618, 18.01], [-2.406, 5.63, 19.851], [-2.442, 5.674, 16.26], [-4.132, 6.713, 18.088], [-4.222, 8.738, 19.889], [-4.195, 8.683, 16.247], [-5.968, 9.652, 18.032], [-6.054, 11.852, 19.642], [-5.979, 11.752, 16.217], [-5.747, 10.621, 13.787], [-3.806, 8.343, 13.717], [-1.867, 5.966, 13.743], [-7.725, 8.572, 13.687], [-5.872, 6.209, 13.78], [-3.855, 4.456, 13.756], [-1.955, 2.185, 13.779], [0.159, -0.058, 13.747], [-11.763, 8.881, 13.712], [-9.862, 6.522, 13.763], [-7.978, 4.649, 13.761], [-5.994, 2.439, 13.768], [-4.04, 0.449, 14.018], [-13.918, 6.835, 13.85], [-12.151, 5.078, 13.793], [-10.033, 2.59, 13.81], [-8.074, 0.664, 13.909], [-6.18, -1.558, 13.704], [-12.126, 1.208, 13.839], [-10.263, -1.192, 13.746], [-3.642, 10.272, 12.518], [-14.085, 5.064, 12.501], [-12.144, 2.921, 12.488], [-5.758, 8.444, 12.518], [-3.828, 6.337, 12.478], [-1.859, 4.113, 12.496], [-12.27, -1.077, 12.534], [-13.882, 9.045, 12.518], [-9.824, 8.714, 12.507], [-7.878, 6.613, 12.493], [-5.93, 4.438, 12.477], [-3.967, 2.291, 12.526], [-2.038, 0.17, 12.532], [-11.945, 6.891, 12.508], [-9.988, 4.727, 12.507], [-8.036, 2.581, 12.515], [-6.103, 0.473, 12.544], [-7.693, 10.574, 12.525], [-10.154, 0.754, 12.521], [-8.213, -1.394, 12.527], [-13.978, 7.049, 11.019], [-12.032, 4.904, 11.019], [-10.086, 2.758, 11.019], [-3.716, 8.275, 11.019], [-1.769, 6.129, 11.019], [-12.209, 0.919, 11.019], [-10.262, -1.226, 11.019], [-11.855, 8.888, 11.019], [-7.785, 8.581, 11.019], [-5.839, 6.436, 11.019], [-3.893, 4.291, 11.019], [-1.946, 2.145, 11.019], [0.0, 0.0, 11.019], [-9.909, 6.742, 11.019], [-7.962, 4.597, 11.019], [-6.016, 2.452, 11.019], [-4.07, 0.306, 11.019], [-5.662, 10.42, 11.019], [-8.139, 0.613, 11.019], [-6.193, -1.532, 11.019], [-11.943, 6.896, 9.713], [-9.997, 4.75, 9.713], [-8.051, 2.605, 9.713], [-14.067, 5.057, 9.713], [-12.12, 2.911, 9.713], [-10.174, 0.766, 9.713], [-8.228, -1.379, 9.713], [-9.82, 8.734, 9.713], [-5.75, 8.428, 9.713], [-3.804, 6.283, 9.713], [-1.858, 4.137, 9.713], [-12.297, -1.073, 9.713], [-13.89, 9.041, 9.713], [-7.874, 6.589, 9.713], [-5.928, 4.444, 9.713], [-3.981, 2.298, 9.713], [-2.035, 0.153, 9.713], [-3.627, 10.267, 9.713], [-6.104, 0.46, 9.713], [-7.697, 10.573, 9.713], [-9.909, 6.742, 8.201], [-7.962, 4.597, 8.201], [-6.016, 2.452, 8.201], [-12.032, 4.904, 8.201], [-10.086, 2.758, 8.201], [-8.139, 0.613, 8.201], [-6.193, -1.532, 8.201], [-7.785, 8.581, 8.201], [-3.716, 8.275, 8.201], [-1.769, 6.129, 8.201], [-12.209, 0.919, 8.201], [-10.262, -1.226, 8.201], [-11.855, 8.888, 8.201], [-5.839, 6.436, 8.201], [-3.893, 4.291, 8.201], [-1.946, 2.145, 8.201], [0.0, 0.0, 8.201], [-13.978, 7.049, 8.201], [-4.07, 0.306, 8.201], [-5.662, 10.42, 8.201], [-7.874, 6.589, 6.999], [-5.928, 4.444, 6.999], [-3.981, 2.298, 6.999], [-9.997, 4.75, 6.999], [-8.051, 2.605, 6.999], [-6.104, 0.46, 6.999], [-7.697, 10.573, 6.999], [-5.75, 8.428, 6.999], [-14.067, 5.057, 6.999], [-12.12, 2.911, 6.999], [-10.174, 0.766, 6.999], [-8.228, -1.379, 6.999], [-9.82, 8.734, 6.999], [-3.804, 6.283, 6.999], [-1.858, 4.137, 6.999], [-12.297, -1.073, 6.999], [-13.89, 9.041, 6.999], [-11.943, 6.896, 6.999], [-2.035, 0.153, 6.999], [-3.627, 10.267, 6.999]]}}, {"contact_thickness": "7 planes", "contact_strains": [0.0299, -0.0089], "area_A2": 162.68, "weight": 0.5, "values": {"electron_barrier_eV": 0.676, "hole_barrier_eV": 0.7, "work_function_of_slab_underside_eV": 4.157, "vacuum_level_change_on_adding_sheet_eV": 0.136, "rigid_work_of_separation_J_per_m2": 1.883, "spacing_between_outer_planes_A": 2.367}, "largest_force_eV_per_A": 0.028, "structure_from_learned_potential": {"cell_A": [[-3.539, 12.259, 0.0], [-12.386, -3.065, 0.0], [0.0, 0.0, 28.353]], "symbols": ["Mo", "Te", "Te", "Mo", "Te", "Te", "Mo", "Te", "Te", "Mo", "Te", "Te", "Mo", "Te", "Te", "Mo", "Te", "Te", "Mo", "Te", "Te", "Mo", "Te", "Te", "Mo", "Te", "Te", "Mo", "Te", "Te", "Mo", "Te", "Te", "Mo", "Te", "Te", "Mo", "Te", "Te", "Mo", "Te", "Te", "Mo", "Te", "Te", "Cr", "Cr", "Cr", "Cr", "Cr", "Cr", "Cr", "Cr", "Cr", "Cr", "Cr", "Cr", "Cr", "Cr", "Cr", "Cr", "Cr", "Cr", "Cr", "Cr", "Cr", "Cr", "Cr", "Cr", "Cr", "Cr", "Cr", "Cr", "Cr", "Cr", "Cr", "Cr", "Cr", "Cr", "Cr", "Cr", "Cr", "Cr", "Cr", "Cr", "Cr", "Cr", "Cr", "Cr", "Cr", "Cr", "Cr", "Cr", "Cr", "Cr", "Cr", "Cr", "Cr", "Cr", "Cr", "Cr", "Cr", "Cr", "Cr", "Cr", "Cr", "Cr", "Cr", "Cr", "Cr", "Cr", "Cr", "Cr", "Cr", "Cr", "Cr", "Cr", "Cr", "Cr", "Cr", "Cr", "Cr", "Cr", "Cr", "Cr", "Cr", "Cr", "Cr", "Cr", "Cr", "Cr", "Cr", "Cr", "Cr", "Cr", "Cr", "Cr", "Cr", "Cr", "Cr", "Cr", "Cr", "Cr", "Cr", "Cr", "Cr", "Cr", "Cr", "Cr", "Cr", "Cr", "Cr", "Cr", "Cr", "Cr", "Cr", "Cr", "Cr", "Cr", "Cr", "Cr", "Cr", "Cr", "Cr", "Cr", "Cr", "Cr", "Cr", "Cr", "Cr", "Cr", "Cr", "Cr", "Cr", "Cr", "Cr", "Cr", "Cr", "Cr", "Cr", "Cr", "Cr", "Cr", "Cr", "Cr"], "positions_A": [[-26.182, 8.815, 19.346], [-26.14, 10.985, 21.151], [-26.152, 11.091, 17.788], [-27.986, 12.194, 19.539], [-27.946, 14.192, 21.346], [-27.925, 14.149, 17.684], [-29.673, 15.211, 19.475], [-29.713, 17.304, 21.195], [-29.714, 17.195, 17.487], [-22.661, 9.03, 19.403], [-22.574, 11.056, 21.23], [-22.686, 11.115, 17.623], [-24.306, 12.202, 19.518], [-24.38, 14.18, 21.353], [-24.398, 14.167, 17.648], [-26.155, 15.043, 19.51], [-26.201, 17.31, 21.056], [-26.158, 17.189, 17.73], [-28.118, 18.387, 19.326], [-27.957, 20.294, 21.195], [-27.886, 20.287, 17.16], [-19.203, 9.144, 19.381], [-19.055, 11.119, 21.188], [-19.152, 11.156, 17.488], [-20.845, 12.113, 19.432], [-20.873, 14.176, 21.21], [-20.837, 14.237, 17.665], [-22.71, 15.24, 19.486], [-22.654, 17.264, 21.279], [-22.556, 17.203, 17.526], [-24.257, 18.339, 19.389], [-24.408, 20.33, 21.2], [-24.44, 20.328, 17.501], [-15.39, 9.208, 19.321], [-15.545, 11.103, 21.2], [-15.632, 11.162, 17.146], [-17.281, 12.082, 19.381], [-17.314, 14.092, 21.252], [-17.241, 14.205, 17.641], [-19.039, 15.217, 19.495], [-19.074, 17.25, 21.275], [-19.033, 17.214, 17.662], [-20.875, 18.125, 19.453], [-20.825, 20.36, 21.051], [-20.861, 20.292, 17.7], [-5.587, 10.465, 15.203], [-3.649, 8.241, 15.155], [-1.765, 6.053, 15.215], [-7.731, 8.592, 15.196], [-5.833, 6.454, 15.316], [-4.011, 4.299, 15.239], [-1.886, 2.106, 15.23], [0.04, -0.019, 15.376], [-11.84, 8.958, 15.49], [-9.97, 6.886, 15.267], [-8.022, 4.646, 15.155], [-6.059, 2.423, 15.163], [-4.065, 0.303, 15.281], [-13.938, 7.096, 15.125], [-12.02, 4.911, 15.133], [-10.136, 2.65, 15.223], [-8.113, 0.678, 15.258], [-6.289, -1.522, 15.233], [-12.32, 0.907, 15.292], [-10.263, -1.206, 15.202], [-3.628, 10.257, 13.962], [-14.072, 5.046, 13.939], [-12.124, 2.904, 13.969], [-5.752, 8.423, 13.951], [-3.809, 6.267, 13.979], [-1.865, 4.138, 13.958], [-12.297, -1.081, 13.914], [-13.89, 9.04, 13.957], [-9.824, 8.728, 13.969], [-7.876, 6.597, 13.973], [-5.926, 4.446, 13.958], [-3.982, 2.297, 13.947], [-2.021, 0.141, 13.992], [-11.926, 6.896, 13.97], [-9.991, 4.747, 13.964], [-8.053, 2.612, 13.949], [-6.097, 0.455, 13.969], [-7.687, 10.574, 13.955], [-10.179, 0.78, 13.966], [-8.231, -1.384, 13.922], [-13.978, 7.049, 12.482], [-12.032, 4.904, 12.482], [-10.086, 2.758, 12.482], [-3.716, 8.275, 12.482], [-1.769, 6.129, 12.482], [-12.209, 0.919, 12.482], [-10.262, -1.226, 12.482], [-11.855, 8.888, 12.482], [-7.785, 8.581, 12.482], [-5.839, 6.436, 12.482], [-3.893, 4.291, 12.482], [-1.946, 2.145, 12.482], [0.0, 0.0, 12.482], [-9.909, 6.742, 12.482], [-7.962, 4.597, 12.482], [-6.016, 2.452, 12.482], [-4.07, 0.306, 12.482], [-5.662, 10.42, 12.482], [-8.139, 0.613, 12.482], [-6.193, -1.532, 12.482], [-11.943, 6.896, 11.076], [-9.997, 4.75, 11.076], [-8.051, 2.605, 11.076], [-14.067, 5.057, 11.076], [-12.12, 2.911, 11.076], [-10.174, 0.766, 11.076], [-8.228, -1.379, 11.076], [-9.82, 8.734, 11.076], [-5.75, 8.428, 11.076], [-3.804, 6.283, 11.076], [-1.858, 4.137, 11.076], [-12.297, -1.073, 11.076], [-13.89, 9.041, 11.076], [-7.874, 6.589, 11.076], [-5.928, 4.444, 11.076], [-3.981, 2.298, 11.076], [-2.035, 0.153, 11.076], [-3.627, 10.267, 11.076], [-6.104, 0.46, 11.076], [-7.697, 10.573, 11.076], [-9.909, 6.742, 9.681], [-7.962, 4.597, 9.681], [-6.016, 2.452, 9.681], [-12.032, 4.904, 9.681], [-10.086, 2.758, 9.681], [-8.139, 0.613, 9.681], [-6.193, -1.532, 9.681], [-7.785, 8.581, 9.681], [-3.716, 8.275, 9.681], [-1.769, 6.129, 9.681], [-12.209, 0.919, 9.681], [-10.262, -1.226, 9.681], [-11.855, 8.888, 9.681], [-5.839, 6.436, 9.681], [-3.893, 4.291, 9.681], [-1.946, 2.145, 9.681], [0.0, 0.0, 9.681], [-13.978, 7.049, 9.681], [-4.07, 0.306, 9.681], [-5.662, 10.42, 9.681], [-7.874, 6.589, 8.158], [-5.928, 4.444, 8.158], [-3.981, 2.298, 8.158], [-9.997, 4.75, 8.158], [-8.051, 2.605, 8.158], [-6.104, 0.46, 8.158], [-7.697, 10.573, 8.158], [-5.75, 8.428, 8.158], [-14.067, 5.057, 8.158], [-12.12, 2.911, 8.158], [-10.174, 0.766, 8.158], [-8.228, -1.379, 8.158], [-9.82, 8.734, 8.158], [-3.804, 6.283, 8.158], [-1.858, 4.137, 8.158], [-12.297, -1.073, 8.158], [-13.89, 9.041, 8.158], [-11.943, 6.896, 8.158], [-2.035, 0.153, 8.158], [-3.627, 10.267, 8.158], [-5.839, 6.436, 7.0], [-3.893, 4.291, 7.0], [-1.946, 2.145, 7.0], [-7.962, 4.597, 7.0], [-6.016, 2.452, 7.0], [-4.07, 0.306, 7.0], [-5.662, 10.42, 7.0], [-3.716, 8.275, 7.0], [-12.032, 4.904, 7.0], [-10.086, 2.758, 7.0], [-8.139, 0.613, 7.0], [-6.193, -1.532, 7.0], [-7.785, 8.581, 7.0], [-1.769, 6.129, 7.0], [-12.209, 0.919, 7.0], [-10.262, -1.226, 7.0], [-11.855, 8.888, 7.0], [-9.909, 6.742, 7.0], [0.0, 0.0, 7.0], [-13.978, 7.049, 7.0]]}, "structure_after_dft": {"cell_A": [[-3.539, 12.259, 0.0], [-12.386, -3.065, 0.0], [0.0, 0.0, 28.353]], "symbols": ["Mo", "Te", "Te", "Mo", "Te", "Te", "Mo", "Te", "Te", "Mo", "Te", "Te", "Mo", "Te", "Te", "Mo", "Te", "Te", "Mo", "Te", "Te", "Mo", "Te", "Te", "Mo", "Te", "Te", "Mo", "Te", "Te", "Mo", "Te", "Te", "Mo", "Te", "Te", "Mo", "Te", "Te", "Mo", "Te", "Te", "Mo", "Te", "Te", "Cr", "Cr", "Cr", "Cr", "Cr", "Cr", "Cr", "Cr", "Cr", "Cr", "Cr", "Cr", "Cr", "Cr", "Cr", "Cr", "Cr", "Cr", "Cr", "Cr", "Cr", "Cr", "Cr", "Cr", "Cr", "Cr", "Cr", "Cr", "Cr", "Cr", "Cr", "Cr", "Cr", "Cr", "Cr", "Cr", "Cr", "Cr", "Cr", "Cr", "Cr", "Cr", "Cr", "Cr", "Cr", "Cr", "Cr", "Cr", "Cr", "Cr", "Cr", "Cr", "Cr", "Cr", "Cr", "Cr", "Cr", "Cr", "Cr", "Cr", "Cr", "Cr", "Cr", "Cr", "Cr", "Cr", "Cr", "Cr", "Cr", "Cr", "Cr", "Cr", "Cr", "Cr", "Cr", "Cr", "Cr", "Cr", "Cr", "Cr", "Cr", "Cr", "Cr", "Cr", "Cr", "Cr", "Cr", "Cr", "Cr", "Cr", "Cr", "Cr", "Cr", "Cr", "Cr", "Cr", "Cr", "Cr", "Cr", "Cr", "Cr", "Cr", "Cr", "Cr", "Cr", "Cr", "Cr", "Cr", "Cr", "Cr", "Cr", "Cr", "Cr", "Cr", "Cr", "Cr", "Cr", "Cr", "Cr", "Cr", "Cr", "Cr", "Cr", "Cr", "Cr", "Cr", "Cr", "Cr", "Cr", "Cr", "Cr", "Cr", "Cr", "Cr", "Cr", "Cr", "Cr", "Cr", "Cr", "Cr"], "positions_A": [[-26.155, 8.883, 19.314], [-26.136, 11.034, 21.142], [-26.132, 11.17, 17.781], [-27.969, 12.248, 19.531], [-27.934, 14.3, 21.292], [-27.893, 14.207, 17.687], [-29.642, 15.342, 19.42], [-29.704, 17.394, 21.165], [-29.709, 17.329, 17.431], [-22.624, 9.158, 19.443], [-22.567, 11.165, 21.286], [-22.607, 11.215, 17.698], [-24.295, 12.246, 19.53], [-24.38, 14.272, 21.33], [-24.358, 14.217, 17.691], [-26.134, 15.186, 19.478], [-26.225, 17.376, 21.101], [-26.138, 17.268, 17.654], [-28.061, 18.433, 19.322], [-27.939, 20.365, 21.178], [-27.79, 20.413, 17.117], [-19.127, 9.2, 19.401], [-19.024, 11.198, 21.23], [-19.103, 11.234, 17.609], [-20.818, 12.233, 19.492], [-20.861, 14.285, 21.287], [-20.802, 14.308, 17.698], [-22.66, 15.309, 19.495], [-22.664, 17.359, 21.279], [-22.622, 17.329, 17.611], [-24.346, 18.407, 19.416], [-24.391, 20.412, 21.225], [-24.442, 20.426, 17.573], [-15.421, 9.266, 19.321], [-15.522, 11.192, 21.177], [-15.675, 11.333, 17.111], [-17.279, 12.223, 19.406], [-17.31, 14.224, 21.286], [-17.308, 14.336, 17.698], [-19.08, 15.318, 19.535], [-19.064, 17.411, 21.246], [-19.082, 17.336, 17.704], [-20.912, 18.307, 19.455], [-20.792, 20.46, 21.103], [-20.883, 20.382, 17.644], [-5.745, 10.406, 15.185], [-3.604, 8.295, 15.15], [-1.709, 5.84, 15.206], [-7.566, 8.506, 15.182], [-5.795, 6.176, 15.264], [-3.971, 4.508, 15.215], [-1.916, 1.943, 15.236], [0.042, 0.116, 15.312], [-11.86, 9.027, 15.436], [-10.001, 6.971, 15.222], [-8.045, 4.695, 15.153], [-6.142, 2.259, 15.175], [-3.994, 0.591, 15.264], [-14.032, 6.994, 15.149], [-11.946, 4.931, 15.119], [-10.122, 2.496, 15.217], [-8.104, 0.812, 15.189], [-6.239, -1.502, 15.207], [-12.238, 1.046, 15.198], [-10.24, -1.244, 15.2], [-3.616, 10.258, 13.914], [-14.062, 5.039, 13.895], [-12.114, 2.937, 13.875], [-5.732, 8.425, 13.9], [-3.801, 6.286, 13.894], [-1.851, 4.114, 13.88], [-12.286, -1.099, 13.887], [-13.887, 9.058, 13.929], [-9.827, 8.754, 13.925], [-7.885, 6.592, 13.906], [-5.945, 4.452, 13.88], [-3.993, 2.307, 13.874], [-2.025, 0.138, 13.904], [-11.935, 6.906, 13.921], [-10.004, 4.769, 13.909], [-8.076, 2.66, 13.862], [-6.102, 0.436, 13.878], [-7.682, 10.57, 13.918], [-10.176, 0.751, 13.861], [-8.22, -1.388, 13.91], [-13.978, 7.049, 12.467], [-12.032, 4.904, 12.467], [-10.086, 2.758, 12.467], [-3.716, 8.275, 12.467], [-1.769, 6.129, 12.467], [-12.209, 0.919, 12.467], [-10.262, -1.226, 12.467], [-11.855, 8.888, 12.467], [-7.785, 8.581, 12.467], [-5.839, 6.436, 12.467], [-3.893, 4.291, 12.467], [-1.946, 2.145, 12.467], [0.0, 0.0, 12.467], [-9.909, 6.742, 12.467], [-7.962, 4.597, 12.467], [-6.016, 2.452, 12.467], [-4.07, 0.306, 12.467], [-5.662, 10.42, 12.467], [-8.139, 0.613, 12.467], [-6.193, -1.532, 12.467], [-11.943, 6.896, 11.07], [-9.997, 4.75, 11.07], [-8.051, 2.605, 11.07], [-14.067, 5.057, 11.07], [-12.12, 2.911, 11.07], [-10.174, 0.766, 11.07], [-8.228, -1.379, 11.07], [-9.82, 8.734, 11.07], [-5.75, 8.428, 11.07], [-3.804, 6.283, 11.07], [-1.858, 4.137, 11.07], [-12.297, -1.073, 11.07], [-13.89, 9.041, 11.07], [-7.874, 6.589, 11.07], [-5.928, 4.444, 11.07], [-3.981, 2.298, 11.07], [-2.035, 0.153, 11.07], [-3.627, 10.267, 11.07], [-6.104, 0.46, 11.07], [-7.697, 10.573, 11.07], [-9.909, 6.742, 9.692], [-7.962, 4.597, 9.692], [-6.016, 2.452, 9.692], [-12.032, 4.904, 9.692], [-10.086, 2.758, 9.692], [-8.139, 0.613, 9.692], [-6.193, -1.532, 9.692], [-7.785, 8.581, 9.692], [-3.716, 8.275, 9.692], [-1.769, 6.129, 9.692], [-12.209, 0.919, 9.692], [-10.262, -1.226, 9.692], [-11.855, 8.888, 9.692], [-5.839, 6.436, 9.692], [-3.893, 4.291, 9.692], [-1.946, 2.145, 9.692], [0.0, 0.0, 9.692], [-13.978, 7.049, 9.692], [-4.07, 0.306, 9.692], [-5.662, 10.42, 9.692], [-7.874, 6.589, 8.229], [-5.928, 4.444, 8.229], [-3.981, 2.298, 8.229], [-9.997, 4.75, 8.229], [-8.051, 2.605, 8.229], [-6.104, 0.46, 8.229], [-7.697, 10.573, 8.229], [-5.75, 8.428, 8.229], [-14.067, 5.057, 8.229], [-12.12, 2.911, 8.229], [-10.174, 0.766, 8.229], [-8.228, -1.379, 8.229], [-9.82, 8.734, 8.229], [-3.804, 6.283, 8.229], [-1.858, 4.137, 8.229], [-12.297, -1.073, 8.229], [-13.89, 9.041, 8.229], [-11.943, 6.896, 8.229], [-2.035, 0.153, 8.229], [-3.627, 10.267, 8.229], [-5.839, 6.436, 7.004], [-3.893, 4.291, 7.004], [-1.946, 2.145, 7.004], [-7.962, 4.597, 7.004], [-6.016, 2.452, 7.004], [-4.07, 0.306, 7.004], [-5.662, 10.42, 7.004], [-3.716, 8.275, 7.004], [-12.032, 4.904, 7.004], [-10.086, 2.758, 7.004], [-8.139, 0.613, 7.004], [-6.193, -1.532, 7.004], [-7.785, 8.581, 7.004], [-1.769, 6.129, 7.004], [-12.209, 0.919, 7.004], [-10.262, -1.226, 7.004], [-11.855, 8.888, 7.004], [-9.909, 6.742, 7.004], [0.0, 0.0, 7.004], [-13.978, 7.049, 7.004]]}}], "notes_on_the_results": {"notes": ["in the first cell, the atoms of the sheet's lowest plane lie from 1.87 to 2.55 Å over the contact's top plane, and the barriers are means over places that differ by up to 0.18 eV", "in the second cell, the atoms of the sheet's lowest plane lie from 1.90 to 2.57 Å over the contact's top plane, and the barriers are means over places that differ by up to 0.17 eV", "a bond in the sheet has changed by over 10%, so the barriers only say where the free sheet's edges would lie"]}, "run_times": ["starting structure from the learned potential PET-MAD, 2 runs (165 to 185 atoms): 124 to 147 s each on 16 vCPUs (AMD EPYC).", "r²SCAN+rVV10 relaxation in our DFT code, 2 runs (165 to 185 atoms): 2,530 to 4,019 s each on 60 vCPUs (AMD EPYC).", "r²SCAN+rVV10 single point in our DFT code, 2 runs (165 to 185 atoms): 292 to 364 s each on 60 vCPUs (AMD EPYC).", "r²SCAN+rVV10 single points on the whole and its two parts in our DFT code, 2 runs (165 to 185 atoms): 539 to 709 s each on 60 vCPUs (AMD EPYC)."]}